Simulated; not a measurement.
{"formula": "VCo3In2", "space_group": "P4/mmm", "property": "Bader charges", "method": {"name": "r²SCAN, with Bader's analysis of the density", "program": "our DFT code", "known_error": "In our tests on over 100 crystals, our DFT code's and VASP's mean charges of an element differed by 0.01 e in the median, and by about 0.3 e at most, in perchlorates, where our DFT code's match a calculation with all the electrons."}, "notes": ["Sites are numbered by element in the order of the structure's list, and are given only where an element's atoms differ by 0.05 e or more.", "A Bader charge is not an oxidation state: in a salt it's usually smaller, and in an alloy it also counts how the atoms share the space.", "Our own script averages the atoms' charges, and gives any maximum of the density on a bond between two like atoms of a non-metal or metalloid to those atoms.", "Electrons between the atoms, as in an electride, count as an atom's unless the density has a maximum there.", "The remaining notes are on the crystal's structure and ground state.", "r²SCAN puts the magnetic metals Cr, Fe and Co too low in energy beside many of their compounds, so one that has been made can seem unstable, most of all where that element is among its competing phases.", "r²SCAN can give a metal moments that are too large, or that the real one lacks, and can choose the wrong order."], "caution": "The crystal's structure or ground state is in some doubt; see the notes after the results.", "structure": {"cell": {"a": 3.022, "c": 9.237}, "sites": [["V", "1a", 0, 0, 0], ["Co", "1d", 0.5, 0.5, 0.5], ["Co", "2h", 0.5, 0.5, 0.1386], ["In", "2g", 0, 0, 0.3248]], "relaxed_in": "r²SCAN", "starting_structure": "a guess, made by putting other elements into a known structure and scaling its cell"}, "values": {"mean_charges_e": {"V": 1.01, "Co": -0.5, "In": 0.24}, "charges_of_unlike_sites_e": {"Co1": -0.31, "Co2": -0.59}, "mean_basin_volumes_Å3": {"V": 10.1, "Co": 13.8, "In": 16.4}}, "ground_state": {"method": "r²SCAN", "program": "our DFT code", "energy_above_hull_meV_per_atom": 102, "magnetic_order": "ferrimagnetic", "kind_of_order_is_decided_in_this_method": false}, "notes_on_the_results": {"notes": ["The remaining notes are on the crystal's structure and ground state.", "The crystal's relaxation moved far from the starting structure."]}, "run_times": {"this_property": ["Our DFT code, r²SCAN single point with Bader charges (12 atoms, 512 k-points, spin-polarised): 56 s on 16 vCPUs (AMD EPYC)."]}}